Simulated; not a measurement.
{"formula": "FeCo4Al5", "space_group": "P4/mmm", "property": "orbital make-up of the electronic states", "method": {"name": "r²SCAN, with Löwdin's projections of the states", "program": "our DFT code", "known_error": "In our tests on 61 crystals, our DFT code and VASP agreed within 0.05 eV on a centre and 1 point on a share nine times in ten, but another choice of orbitals often changes a share by 10 to 60% of itself, and typically moves a centre by 0.1 eV, or by 0.3 for an early metal's d and 0.7 for a metal's p."}, "notes": ["Our DFT code projects the states on free atoms' orbitals, made orthogonal by Löwdin's method, and our own script averages over energy, so counts and shares are approximate.", "A shell's centre is the mean energy of the middle 80% of its filled states, over all its element's atoms, and its marks are the means around their 10% and 90% points. Its count includes its share of the bonds, so a formally empty shell has one too.", "Energies are from the Fermi level, and states are counted down to −12 eV, or −17 for Al 3p. A shell may have gaps between its marks, so its centre is a mean and needn't be a level. Weight in a distant band can pull a mark far out, and the centre too.", "Densities of states are of both spins, and are converged to about 5%, except beside narrow peaks and in dips. Those at the Fermi level are averaged over about 0.1 eV, so beside a steep edge they take in its tail.", "The rest of the states lies in shells that aren't named, such as most elements' outer s, or in no orbital, as between the atoms. Most metals' empty p shells aren't projected on, so their neighbours' counts and shares take in part of that weight.", "The remaining notes are on the crystal's structure and ground state.", "r²SCAN puts the magnetic metals Cr, Fe and Co too low in energy beside many of their compounds, so one that has been made can seem unstable, most of all where that element is among its competing phases.", "r²SCAN can give a metal moments that are too large, or that the real one lacks, and can choose the wrong order."], "structure": {"cell": {"a": 2.799, "c": 14.821}, "sites": [["Fe", "1a", 0, 0, 0], ["Co", "2g", 0, 0, 0.2074], ["Co", "2g", 0, 0, 0.4026], ["Al", "1d", 0.5, 0.5, 0.5], ["Al", "2h", 0.5, 0.5, 0.1091], ["Al", "2h", 0.5, 0.5, 0.3045]], "relaxed_in": "r²SCAN", "starting_structure": "a calculated one from the Open Quantum Materials Database"}, "values": {"filled_shells": {"Fe 3d": {"electrons_per_atom": 6.9, "centre_eV": -2.18, "lower_mark_eV": -4.2, "upper_mark_eV": -0.6}, "Co 3d": {"electrons_per_atom": 8.1, "centre_eV": -2.05, "lower_mark_eV": -4.0, "upper_mark_eV": -1.0}, "Al 3p": {"electrons_per_atom": 2.3, "centre_eV": -4.36, "lower_mark_eV": -8.3, "upper_mark_eV": -1.5}}, "states_at_the_fermi_level_per_eV_per_atom": 0.2, "mean_states_per_eV_per_atom_in_ranges_from_the_fermi_level": {"−1.5 to 0 eV": 1.02, "−0.3 to 0 eV": 0.23, "0 to 0.3 eV": 0.22, "0 to 1.5 eV": 0.48}, "shares_at_the_fermi_level_percent": {"Co 3d": 45, "Fe 3d": 24, "Al 3p": 21, "the rest": 10}, "states_at_the_fermi_level_per_eV_per_atom_of_its_element": {"Fe 3d": 0.49, "Co 3d": 0.23, "Al 3p": 0.085}}, "ground_state": {"method": "r²SCAN", "program": "our DFT code", "energy_above_hull_meV_per_atom": 7, "magnetic_order": "antiferromagnetic"}, "notes_on_the_results": {"notes": ["Within 1.5 eV of the Fermi level the density of states, per eV and atom and averaged over about 0.1 eV, is highest (2.22) at −1.40 eV. It stays above half of that from −2.18 to −0.93 eV, which reaches beyond those 1.5 eV. Within 1.5 eV of the Fermi level it is lowest (0.20) at the Fermi level."]}, "run_times": {"this_property": ["Our DFT code, r²SCAN single point with density of states (20 atoms, 243 k-points, 1,445-point k-mesh for the density of states, spin-polarised): 38 s on 16 vCPUs (AMD EPYC)."]}}